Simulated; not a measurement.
{"formula": "SrYCuTe3", "space_group": "P2_1/m", "property": "electric field gradients and quadrupole couplings", "method": {"name": "r²SCAN+rVV10", "program": "dft", "known_error": "In our tests on 74 crystals, 83 quadrupole couplings of various elements lay typically 10% from the measured ones, and within 25% four times in five, though small ones can be far off."}, "notes": ["The gradients are for atoms at rest. Vzz is the tensor's principal value of largest size. A coupling is the size of eQVzz/h, for the isotope's tabulated quadrupole moment Q (Stone, IAEA, INDC(NDS)-0833, 2021). A site's number counts its element's sites in the structure's order.", "Spin–orbit coupling is left out, which can move the gradients at and beside Te. In our tests it moved some heavy elements' by next to nothing, and Bi's in Bi₂Se₃ by over half.", "The remaining notes are on the crystal's structure and ground state.", "r²SCAN+rVV10 puts Cu's and Ag's filled d levels too high, so such a compound's gap is typically 0.6 to 1.1 eV too narrow, and can close."], "caution": "The crystal's structure or ground state is in some doubt; see the notes after the results.", "structure": {"cell": {"a": 9.071, "b": 4.318, "c": 9.628, "beta": 103.74}, "sites": [["Sr", "2e", 0.1855, 0.25, 0.2452], ["Y", "2e", 0.674, 0.25, 0.1634], ["Cu", "2e", 0.0746, 0.25, 0.5771], ["Te", "2e", 0.0977, 0.25, 0.8629], ["Te", "2e", 0.5643, 0.25, 0.8312], ["Te", "2e", 0.7756, 0.25, 0.484]], "relaxed_in": "r²SCAN+rVV10", "starting_structure": "a calculated one from the Open Quantum Materials Database"}, "values": {"sites": {"Sr": {"Vzz_1e21_V_per_m2": -1.66, "asymmetry": 0.66, "isotope": "87Sr", "quadrupole_coupling_size_MHz": 12.2, "highest_NQR_line_MHz": 1.96}, "Y": {"Vzz_1e21_V_per_m2": -1.32, "asymmetry": 0.19}, "Cu": {"Vzz_1e21_V_per_m2": 1.51, "asymmetry": 0.02, "Vzz_axis": "towards a neighbouring Te", "isotope": "63Cu", "quadrupole_coupling_size_MHz": 8.02, "highest_NQR_line_MHz": 4.01}, "Te1": {"Vzz_1e21_V_per_m2": 9.55, "asymmetry": 0.06}, "Te2": {"Vzz_1e21_V_per_m2": -3.21, "asymmetry": 0.74}, "Te3": {"Vzz_1e21_V_per_m2": -15.6, "asymmetry": 0.48}}}, "ground_state": {"method": "r²SCAN+rVV10", "program": "dft", "energy_above_hull_meV_per_atom": 15, "magnetic_order": "none"}, "notes_on_the_results": {"notes": ["By Löwdin's projections, Cu's d orbitals hold 9.84 electrons, and dxy + dx²−y² − (dxz + dyz)/2 − dz² is 0.00, with z along the axis of Vzz. These counts move charge from anions to cations, so they compare only between sites with like neighbours, and to about 0.03 electron. A positive imbalance makes Vzz more positive, but uneven p orbitals, which aren't counted, often outweigh it.", "The remaining notes are on the crystal's structure and ground state.", "The crystal's relaxation moved far from the starting structure.", "The crystal lies 15 meV per atom above another structure of this formula, one from our own calculations in space group Cmcm."]}, "run_times": {"this_property": ["r²SCAN+rVV10 single point with electric field gradients (12 atoms, 100 k-points): 15 s on 16 vCPUs (Intel Xeon).", "r²SCAN+rVV10 single point (12 atoms, 100 k-points): 9 s on 16 vCPUs (AMD EPYC).", "Together these used 6.4 vCPU-minutes."]}}